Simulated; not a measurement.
{"formula": "Ca6RuSb2", "space_group": "P-62m", "property": "orbital make-up of the electronic states", "method": {"name": "r²SCAN+rVV10, with Löwdin's projections of the states", "program": "our DFT code", "known_error": "In our tests on 61 crystals, our DFT code and VASP agreed within 0.05 eV on a centre and 1 point on a share nine times in ten, but another choice of orbitals often changes a share by 10 to 60% of itself, and typically moves a centre by 0.1 eV, or by 0.3 for an early metal's d and 0.7 for a metal's p."}, "notes": ["Our DFT code projects the states on free atoms' orbitals, made orthogonal by Löwdin's method, and our own script averages over energy, so counts and shares are approximate.", "A shell's centre is the mean energy of the middle 80% of its filled states, over all its element's atoms, and its marks are the means around their 10% and 90% points. Its count includes its share of the bonds, so a formally empty shell has one too.", "Energies are from the Fermi level, and states are counted down to −12 eV, or −17 for Sb 5s and Sb 5p. A shell may have gaps between its marks, so its centre is a mean and needn't be a level. Weight in a distant band can pull a mark far out, and the centre too.", "Densities of states are of both spins, and are converged to about 5%, except beside narrow peaks and in dips. Those at the Fermi level are averaged over about 0.1 eV, so beside a steep edge they take in its tail.", "The rest of the states lies in shells that aren't named, such as most elements' outer s, or in no orbital, as between the atoms. Most metals' empty p shells aren't projected on, so their neighbours' counts and shares take in part of that weight.", "The empty d shell of Ca is projected on for the shares, and not for the counts.", "The d shell of Ca is wide enough to take in part of the neighbours' states, so its weight at the Fermi level can be too high.", "These states are calculated without spin–orbit coupling, which would split Sb 5p.", "The remaining notes are on the crystal's structure and ground state.", "The magnetic orders were compared without spin–orbit coupling, which is strong on Ru, and can change which is lowest.", "r²SCAN+rVV10 can give a metal moments that are too large, or that the real one lacks, and can choose the wrong order."], "values": {"filled_shells": {"Ru 4d": {"electrons_per_atom": 8.3, "centre_eV": -0.89, "lower_mark_eV": -1.3, "upper_mark_eV": -0.7}, "Sb 5s": {"electrons_per_atom": 1.8, "centre_eV": -9.08, "lower_mark_eV": -9.4, "upper_mark_eV": -7.3}, "Sb 5p": {"electrons_per_atom": 4.9, "centre_eV": -2.21, "lower_mark_eV": -3.3, "upper_mark_eV": -0.9}}, "states_at_the_fermi_level_per_eV_per_atom": 0.33, "mean_states_per_eV_per_atom_in_ranges_from_the_fermi_level": {"−1.5 to 0 eV": 0.98, "−0.3 to 0 eV": 0.64, "0 to 0.3 eV": 0.15, "0 to 1.5 eV": 0.4}, "shares_at_the_fermi_level_percent": {"Ca 3d": 46, "Sb 5p": 12, "Ru 4d": 5, "Sb 5s": 1, "the rest": 36}, "states_at_the_fermi_level_per_eV_per_atom_of_its_element": {"Ca 3d": 0.23, "Ru 4d": 0.16, "Sb 5s": 0.011, "Sb 5p": 0.18}}, "structure": {"cell": {"a": 8.199, "c": 4.437}, "sites": [["Ca", "3f", 0.4072, 0, 0], ["Ca", "3g", 0.7601, 0, 0.5], ["Ru", "1a", 0, 0, 0], ["Sb", "2d", "1/3", "2/3", 0.5]], "relaxed_in": "r²SCAN+rVV10", "starting_structure": "a calculated one from the Alexandria database"}, "ground_state": {"method": "r²SCAN+rVV10", "program": "our DFT code", "energy_above_hull_meV_per_atom": 79, "magnetic_order": "antiferromagnetic"}, "notes_on_the_results": {"notes": ["Within 1.5 eV of the Fermi level the density of states, per eV and atom and averaged over about 0.1 eV, is highest (2.44) at −0.75 eV. It stays above half of that from −1.13 to −0.63 eV. Within 1.5 eV of the Fermi level it is lowest (0.11) at +0.30 eV."]}, "run_times": {"this_property": ["Our DFT code, r²SCAN+rVV10 single point with density of states, 2 runs (18 atoms, 100 k-points, 800-point k-mesh for the density of states, spin-polarised): 3.2 to 3.7 min each on 16 vCPUs (AMD EPYC).", "Of these, the runs added for the analysis of the shells (methods run: r²SCAN+rVV10) used 52 vCPU-minutes.", "Of these, the runs added for the analysis of the Fermi level (methods run: r²SCAN+rVV10) used 60 vCPU-minutes.", "A calculation may also rest on runs that weren't added for it."]}}